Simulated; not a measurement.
{"formula": "Tl2WCl2F4", "space_group": "C2/m", "property": "refractive index and optical absorption", "method": {"name": "r²SCAN+U by independent particles, moved to HSE06's gap, without excitons, local fields, phonons or spin–orbit coupling", "program": "dft", "known_error": "We have no test on magnets, and in our tests on 54 other crystals with direct gaps over 1.2 eV, it missed the refractive index measured below the gap by 3% on average."}, "notes": ["In a magnet one shift for all transitions is crude, and those within an ion's own shell, which colour many such crystals, are missing. With Tl, spin–orbit coupling could lower the edge by anything from almost nothing to about 1.2 eV, and no value from this spectrum is corrected for that. If p, d or f levels of Tl and W form a band edge, spin–orbit coupling mixes them, which can brighten a weak or forbidden transition, though not one that parity forbids, and can shrink the spread between polarisations.", "Spin–orbit coupling, which is left out, may change the gap and this spectrum.", "The onsets share the error of HSE06's gap. In our one test on a magnet of a 4d or 5d metal HSE06's gap was about 2 eV wider than the measured one, and in 44 magnetic insulators of 3d metals it missed by 0.7 eV on average.", "The remaining notes are on the crystal's structure and ground state.", "The gap in r²SCAN+U may be too narrow, but a U on Mo or W can also open a gap in a crystal that is really a metal.", "The magnetic orders were compared without spin–orbit coupling, which is strong on W, and can change which is lowest.", "r²SCAN+U can choose the wrong magnetic order, or give one to a crystal that really has none."], "caution": "The crystal's structure or ground state is in some doubt; see the notes after the results.", "values": {"refractive_index_at_long_wavelengths": 1.92, "electronic_permittivity": 3.7, "refractive_index_at_589_nm": 1.98, "refractive_index_at_589_nm_by_polarisation": {"at 25° from c": 1.93, "along b": 1.98, "at 21° from a": 2.03}, "birefringence_at_long_wavelengths": 0.092, "birefringence_at_589_nm": 0.102, "abbe_number": null, "onset_of_direct_absorption_at_1_per_μm_eV": 3.48, "onset_above_band_gap_eV": 1.03, "onset_of_direct_absorption_at_10_per_μm_eV": 4.92, "direct_absorption_at_589_nm_per_μm": 0, "efficiency_of_an_ideal_solar_cell_0.5_μm_thick_by_direct_absorption_percent": 2.0}, "structure": {"cell": {"a": 11.736, "b": 6.206, "c": 5.237, "beta": 94.13}, "sites": [["Tl", "4i", 0.3548, 0, 0.3389], ["W", "2a", 0, 0, 0], ["Cl", "4i", 0.1866, 0, 0.8192], ["F", "8j", 0.0534, 0.2263, 0.238]], "relaxed_in": "r²SCAN+U (U = 3 eV on W)", "starting_structure": "a calculated one from the Alexandria database"}, "ground_state": {"method": "r²SCAN+U", "program": "dft", "energy_above_hull_meV_per_atom": 0, "magnetic_order": "antiferromagnetic", "kind_of_order_is_decided_in_this_method": false}, "notes_on_the_results": {"notes": ["Every transition is moved down by 0.17 eV, which makes the least direct gap 2.53 eV, as in HSE06. The band gap in HSE06 is 2.45 eV, and without phonons nothing is absorbed between the two.", "The transition across r²SCAN+U's least direct gap is forbidden or nearly so: its Kane energy 2|p|²/m is under 0.01 eV. The first transition at that point whose mean Kane energy is 1 eV or more lies 2.22 eV higher.", "Direct absorption that is under 1 per μm, but can still matter in a thick piece, begins at the least direct gap of 2.53 eV.", "Some polarisation reaches 1 per μm at 3.44 eV, and at 3.67 eV all of them do, a spread of 0.23 eV. The first polarisation lies nearly perpendicular to the ab plane and the last perpendicular to the ab plane, 2° apart. In between, the strongest absorption falls back to 1.4 per μm, at 3.57 eV.", "Up to 10 eV, the mean ε₂, smoothed by 0.1 eV, has peaks of 0.50 at 4.2 eV and 6.2 at 6.6 eV.", "The mean index rises by 0.0539 from 656 to 486 nm, for an Abbe number of 18.2, which doesn't count, since the crystal absorbs at or near those wavelengths.", "Sunlight (AM1.5G) offers 6.9 mA/cm² above the band gap of 2.45 eV, of which a film 500 nm thick on a mirror, with no reflection at its front, absorbs 1.0 by direct transitions. With only the radiative loss of a perfect absorber with that gap, a film's efficiency would be 2.0%.", "The remaining notes are on the crystal's structure and ground state.", "The lowest calculated mixture of competing phases rests on the fitted energy of W, with which that metal's compounds are usually off by 0.1 eV for each of its atoms, and seldom by over 0.3. Alloys and other metal-rich compounds of W are left out in r²SCAN+U, and one of them might lower the mixture.", "The magnetic order is undecided, since the lowest states are too close to rank with confidence.", "The gap depends on the order: in r²SCAN+U and on the same k-points, another state, with a net moment of 2.0 μB per formula unit, has a gap that is 0.10 eV narrower."]}, "run_times": {"this_property": ["HSE06 single point with band energies, 2 runs (18 atoms, 24 k-points, bands at 4 k-points, spin-polarised): 31 to 61 s each on 16 vCPUs (Intel Xeon).", "PBEsol+U single point, 2 runs (18 atoms, 8 k-points, spin-polarised): 8 to 9 s each on 4 vCPUs (Intel Xeon).", "PBEsol+U search for the lowest filling of the orbitals (18 atoms, 8 k-points, spin-polarised, light settings): 60 s on 4 vCPUs (Intel Xeon).", "r²SCAN+U single point with independent-particle optics (18 atoms, 96 k-points, 165 bands, k·p interpolation between the k-points, spin-polarised): 87 s on 16 vCPUs (Intel Xeon).", "r²SCAN+U single point with independent-particle optics (18 atoms, 96 k-points, 1 k-point for the optics, 44 empty bands, spin-polarised): 49 s on 16 vCPUs (Intel Xeon).", "Together these used 66 vCPU-minutes."]}}